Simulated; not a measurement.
{"formula": "Cs(HF)(H2PO4)", "space_group": "Pbca", "property": "orbital make-up of the electronic states", "method": {"name": "r²SCAN, with Löwdin's projections of the states", "program": "our DFT code", "known_error": "In our tests on 61 crystals, our DFT code and VASP agreed within 0.05 eV on a centre and 1 point on a share nine times in ten, but another choice of orbitals often changes a share by 10 to 60% of itself, and typically moves a centre by 0.1 eV, or by 0.3 for an early metal's d and 0.7 for a metal's p."}, "notes": ["Our DFT code projects the states on free atoms' orbitals, made orthogonal by Löwdin's method, and our own script averages over energy, so counts and shares are approximate.", "A shell's centre is the mean energy of the middle 80% of its filled states, over all its element's atoms, and its marks are the means around their 10% and 90% points. Its count includes its share of the bonds, so a formally empty shell has one too.", "What a shell has below the lowest energy that is counted, as in the 2s bands of N, O and F, is left out, so its count can be short.", "Energies are from the valence-band top, and states are counted down to −12 eV, or −17 for Cs 5p. A shell may have gaps between its marks, so its centre is a mean and needn't be a level. Weight in a distant band can pull a mark far out, and the centre too.", "The shares of the highest filled and the lowest empty state are means over any states that are degenerate with them. Those within 0.3 eV can differ, since a flatter band nearby can outweigh that state.", "The empty d shell of Cs isn't projected on, so the other atoms' shares take in part of that weight.", "These states are calculated without spin–orbit coupling, which would split Cs 5p.", "The remaining notes are on the crystal's structure and ground state.", "The gap in r²SCAN is typically 20 to 30% too narrow, by our tests."], "caution": "Some of these results are doubtful; see the notes after them.", "values": {"filled_shells": {"Cs 5p": {"electrons_per_atom": 6.0, "centre_eV": -5.27, "lower_mark_eV": -5.5, "upper_mark_eV": -4.1}, "H 1s": {"electrons_per_atom": 0.3, "centre_eV": -6.92, "lower_mark_eV": -8.8, "upper_mark_eV": -3.9}, "P 3p": {"electrons_per_atom": 1.1, "centre_eV": -4.87, "lower_mark_eV": -7.3, "upper_mark_eV": -2.2}, "O 2p": {"electrons_per_atom": 5.0, "centre_eV": -2.54, "lower_mark_eV": -7.1, "upper_mark_eV": -0.2}, "F 2p": {"electrons_per_atom": 5.7, "centre_eV": -2.51, "lower_mark_eV": -6.0, "upper_mark_eV": -1.6}}, "shares_within_0.3_eV_of_the_valence_band_top_percent": {"O 2p": 96, "F 2p": 2, "the rest": 1}, "shares_within_0.3_eV_of_the_conduction_band_bottom_percent": {"H 1s": 7, "O 2p": 2, "the rest": 90}, "shares_of_the_highest_filled_state_percent": {"O 2p": 96, "F 2p": 2, "the rest": 1}, "shares_of_the_lowest_empty_state_percent": {"H 1s": 7, "O 2p": 1, "the rest": 92}}, "structure": {"cell": {"a": 7.887, "b": 9.505, "c": 14.742}, "sites": [["Cs", "8c", 0.2019, 0.0723, 0.1659], ["H", "8c", 0.0152, 0.6598, 0.9614], ["H", "8c", 0.0545, 0.2003, 0.8012], ["H", "8c", 0.2183, 0.4862, 0.4275], ["P", "8c", 0.1907, 0.2023, 0.4405], ["O", "8c", 0.051, 0.2085, 0.3701], ["O", "8c", 0.1129, 0.1552, 0.534], ["O", "8c", 0.1744, 0.5852, 0.4177], ["O", "8c", 0.2109, 0.6619, 0.9513], ["F", "8c", 0.0497, 0.1354, 0.7453]], "relaxed_in": "r²SCAN", "starting_structure": "a measured one from the Crystallography Open Database"}, "ground_state": {"method": "r²SCAN", "program": "our DFT code", "energy_above_hull_meV_per_atom": 0, "magnetic_order": "none"}, "notes_on_the_results": {"notes": ["The highest energy at which Cs 5p holds most of the states is −5.03 eV, with no empty range between that and the next filled states.", "The rest of the states lies in shells that aren't named, such as most elements' outer s, or in no orbital, as between the atoms. At the conduction-band bottom it is so large that the named shells are a poor description. Most metals' empty p shells aren't projected on, so their neighbours' counts and shares take in part of that weight."]}, "run_times": {"this_property": ["Our DFT code, r²SCAN single point with density of states (80 atoms, 36 k-points, 168-point k-mesh for the density of states): 3.8 min on 16 vCPUs (AMD EPYC)."]}}